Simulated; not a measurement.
{"formula": "Bi2WO6", "space_group": "Aea2", "property": "infrared spectrum", "method": {"name": "r²SCAN, from the harmonic vibrations at Γ and the Born charges", "program": "dft", "known_error": "In our tests of r²SCAN on 200 measured infrared and Raman lines of 41 crystals, half of the frequencies were within 1.6% and nine in ten within 7%, soft ones worst, but no intensity was compared with a measurement."}, "notes": ["By symmetry, the optical modes are 13A2, seen in Raman spectra alone; and 12A1 + 13B1 + 13B2, seen in both Raman and infrared spectra.", "The lines are at their harmonic, transverse frequencies, and a negative one is imaginary. Stability away from Γ wasn't calculated. Only some are described one by one, mostly the strongest. Intensities are areas, averaged over directions and for a mole of the formula as it's written. A relative one has the largest as 100, and is null where symmetry forbids the line. Brackets give the direction of the field that is absorbed. Only the main shares of the kinetic energy are given. A line with no motion named may still stretch bonds.", "r²SCAN can greatly overstate the polar distortion of a salt of Pb or Bi, and the frequencies and the static permittivity may then be well off.", "The values leave out spin–orbit coupling."], "caution": "Some of these results are doubtful; see the notes after them.", "structure": {"cell": {"a": 5.496, "b": 16.562, "c": 5.518}, "sites": [["Bi", "8b", 0.0246, 0.1733, 0], ["W", "4a", 0, 0, 0.463], ["O", "8b", 0.0774, 0.1071, 0.3889], ["O", "8b", 0.2341, 0.2494, 0.7131], ["O", "8b", 0.2434, 0.4795, 0.1703]], "relaxed_in": "r²SCAN", "starting_structure": "a calculated one from the Materials Project"}, "values": {"infrared_active_lines": 38, "strongest_line_cm-1": null, "as_calculated_for_the_unstable_structure": {"strongest_line_cm-1": 702, "its_intensity_km_per_mol": 1654, "total_intensity_km_per_mol": 12749, "highest_polar_longitudinal_frequency_cm-1": 834, "lines": [{"frequency_cm-1": -33, "symmetry": "B2 (∥ b)", "relative_intensity": 0, "raman_active": true, "kinetic_energy": "O 94%"}, {"frequency_cm-1": 234, "symmetry": "B1 (∥ a)", "relative_intensity": 89, "raman_active": true, "kinetic_energy": "O 90%"}, {"frequency_cm-1": 268, "symmetry": "A1 (∥ c)", "relative_intensity": 81, "raman_active": true, "kinetic_energy": "O 94%"}, {"frequency_cm-1": 296, "symmetry": "A1 (∥ c)", "relative_intensity": 46, "raman_active": true, "kinetic_energy": "O 86%"}, {"frequency_cm-1": 354, "symmetry": "B2 (∥ b)", "relative_intensity": 80, "raman_active": true, "kinetic_energy": "O 79%, W 19%"}, {"frequency_cm-1": 500, "symmetry": "B2 (∥ b)", "relative_intensity": 67, "raman_active": true, "kinetic_energy": "O 98%"}, {"frequency_cm-1": 682, "symmetry": "B2 (∥ b)", "relative_intensity": 47, "raman_active": true, "kinetic_energy": "O 91%", "motion": "stretches W–O"}, {"frequency_cm-1": 702, "symmetry": "B1 (∥ a)", "relative_intensity": 100, "raman_active": true, "kinetic_energy": "O 96%", "motion": "stretches W–O"}, {"frequency_cm-1": 731, "symmetry": "A1 (∥ c)", "relative_intensity": 78, "raman_active": true, "kinetic_energy": "O 96%", "motion": "stretches W–O"}, {"frequency_cm-1": 990, "symmetry": "A2", "relative_intensity": null, "raman_active": true, "kinetic_energy": "O 98%", "motion": "stretches W–O"}], "all_absorbing_lines_cm-1": [-33, 58, 63, 64, 80, 88, 93, 124, 133, 137, 150, 154, 178, 187, 211, 234, 248, 250, 268, 289, 296, 297, 307, 346, 354, 386, 414, 416, 422, 437, 500, 518, 603, 682, 702, 731, 802, 818], "their_relative_intensities": [0, 8, 13, 7, 0, 10, 1, 0, 1, 5, 2, 0, 1, 4, 2, 89, 4, 9, 81, 13, 46, 36, 22, 0, 80, 0, 4, 2, 0, 16, 67, 1, 13, 47, 100, 78, 6, 3]}}, "ground_state": {"method": "r²SCAN", "program": "dft", "energy_above_hull_meV_per_atom": 0, "magnetic_order": "none"}, "notes_on_the_results": {"notes": ["The second strongest line, at 234 cm⁻¹, is 89% as strong as the strongest, so a small error could make them change places. No line or strength counts as a value, since the structure is unstable.", "The Born charges, as means over directions and each element's atoms, are 4.66 for Bi, 7.52 for W and −2.81 for O.", "An imaginary frequency means that in r²SCAN the crystal would distort along that vibration. Moving the atoms along the vibration at 33i cm⁻¹ would lower the space group to Pc.", "The remaining notes are on the crystal's structure and ground state.", "Without spin–orbit coupling, a wide gap in r²SCAN of an oxide of Bi is typically within about 10% of the measured edge of absorption."]}, "run_times": {"this_property": ["r²SCAN DFPT Γ-point phonons, permittivity and Born charges with their ground state (18 atoms, 75 k-points, 144-point k-mesh for the field's response in a reduced basis): 8.1 min on 16 vCPUs (AMD EPYC)."]}}